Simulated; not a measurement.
{"formula": "RbCeMnO4", "space_group": "Imma", "property": "effective masses", "method": {"name": "r²SCAN+U without spin–orbit coupling or phonons, as the bare bands' conductivity masses, averaged over each edge's carriers at 300 K", "program": "The DFT code and BoltzTraP2 26.3.1", "known_error": "We have no test on magnets or on bands as narrow as its electrons', whose masses depend strongly on the functional and the U, and whose real carriers often hop as small polarons."}, "notes": ["A carrier's mass is the harmonic mean over directions.", "The distance to the next band is the least at one k-point, among the states within 0.1 eV of the edge.", "A density-of-states mass is that of one band with both spins which would hold as many carriers.", "The moments are held in their order, which a real crystal may have lost at 300 K. Another order, even of nearly the same energy, can halve or double a heavy mass.", "These masses can depend strongly on the U, and with the same U two codes differed by a quarter in one of our tests. Real carriers in such a crystal may hop as small polarons, which are left out.", "Coordinates of k are in the reciprocal axes of the conventional cell.", "The remaining notes are on the crystal's structure and ground state.", "In our tests on oxides, the gap in r²SCAN with a U missed measured ones by 0.5 eV on average, and was about as often too wide as too narrow.", "r²SCAN+U can choose the wrong magnetic order, or give one to a crystal that really has none."], "caution": "Some of these results are doubtful; see the notes after them.", "structure": {"cell": {"a": 6.802, "b": 7.547, "c": 8.73}, "sites": [["Rb", "4e", 0, 0.25, 0.6389], ["Ce", "4a", 0, 0, 0], ["Mn", "4c", 0.25, 0.25, 0.25], ["O", "8h", 0, 0.0671, 0.2404], ["O", "8i", 0.2033, 0.25, 0.0321]], "relaxed_in": "r²SCAN+U (U = 1 eV on Ce and 1.7 eV on Mn)", "starting_structure": "a calculated one from the Alexandria database"}, "values": {"electron_mass_mₑ": 7.2, "electron_masses_by_direction_mₑ": {"along b": 5.1, "along c": 6.5, "along a": 16}, "electron_density_of_states_mass_mₑ": 4.3, "effective_density_of_conduction_states_at_300_K_per_cm3": 2.2e+20, "conduction_bottom_at": "zone-boundary point k = (0, 0, 1)", "distance_to_the_next_conduction_band_of_its_spin_eV": 0.06, "distance_to_the_conduction_bottom_of_the_other_spin_eV": 0.3, "hole_mass_mₑ": 2.1, "hole_masses_by_direction_mₑ": {"along a": 0.78, "along c": 12, "along b": 16}, "hole_density_of_states_mass_mₑ": 2.5, "effective_density_of_valence_states_at_300_K_per_cm3": 1e+20, "valence_top_at": "zone-boundary point k = (0, 0, 1)", "distance_to_the_next_valence_band_of_its_spin_eV": 0.3, "distance_to_the_valence_top_of_the_other_spin_eV": 1.04}, "ground_state": {"method": "r²SCAN+U", "program": "dft", "energy_above_hull_meV_per_atom": 264, "magnetic_order": "ferromagnetic", "kind_of_order_is_decided_in_this_method": false}, "notes_on_the_results": {"notes": ["The gap of these bands, 0.95 eV, is well under HSE06's, 2.27, but HSE06 can overstate the gaps of such compounds, so either may be the nearer.", "The conduction band may be cerium's 4f, which r²SCAN misplaces.", "The remaining notes are on the crystal's structure and ground state.", "The magnetic order is undecided, since the lowest states are too close to rank with confidence.", "The gap depends on the order: in r²SCAN+U and on the same k-points, another state, with opposed spins and no net moment, has a gap that is 0.10 eV wider."]}, "run_times": {"this_property": ["r²SCAN+U single point with band energies, 5 runs (14 atoms, 192 k-points, spin-polarised): from 38 s (bands at 46 k-points) to 1.7 min (bands at 253 k-points) on 16 vCPUs (Intel Xeon), summing to 6.3 min.", "BoltzTraP2, band interpolation and Boltzmann transport (14 atoms, 11 bands, 477 irreducible k-points): 10 s on 4 vCPUs (AMD EPYC).", "Together these used 1.7 vCPU-hours."]}}